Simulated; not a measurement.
{"formula": "Ba3SrCa2Mo2O12", "space_group": "P-4m2", "property": "dielectric response", "method": {"name": "r²SCAN perturbation theory, at 0 K", "program": "dft"}, "notes": ["The indices and the reflectance, at normal incidence, hold well below the gap and above the vibrations, and the polarisability is by Clausius and Mossotti's relation.", "Tensors have x along a and y in the plane of a and b, and a Born tensor is that of the atom at its site's listed position, with a row for each direction of the field. An element's sites are numbered in the structure's order.", "The listed frequencies are harmonic, at Γ and transverse, with each degenerate set given once, and a negative one is imaginary. Stability away from Γ wasn't calculated.", "The remaining notes are on the crystal's structure and ground state.", "The gap in r²SCAN is typically 20 to 30% too narrow, by our tests."], "caution": "Some of these results are doubtful; see the notes after them.", "structure": {"cell": {"a": 5.909, "c": 8.354}, "sites": [["Ba", "1a", 0, 0, 0], ["Ba", "1b", 0.5, 0.5, 0], ["Ba", "1c", 0.5, 0.5, 0.5], ["Sr", "1d", 0, 0, 0.5], ["Ca", "2g", 0, 0.5, 0.2493], ["Mo", "2g", 0, 0.5, 0.7463], ["O", "2g", 0, 0.5, 0.5184], ["O", "2g", 0, 0.5, 0.9771], ["O", "8l", 0.2281, 0.2693, 0.7462]], "relaxed_in": "r²SCAN", "starting_structure": "a calculated one from the Materials Project"}, "values": {"static_permittivity": null, "electronic_permittivity": 4.41, "ionic_permittivity": null, "refractive_index": 2.1, "principal_refractive_indices": [2.099, 2.099, 2.099], "birefringence": 0.0, "reflectance_below_the_gap": 0.126, "electronic_polarisability_Å3_per_formula_unit": 37.0, "static_permittivity_tensor": null, "electronic_permittivity_tensor": [[4.41, 0, 0], [0, 4.41, 0], [0, 0, 4.4]], "born_charges_e": [{"site": "Ba1", "mean": 2.75, "tensor": [[2.76, 0, 0], [0, 2.76, 0], [0, 0, 2.72]]}, {"site": "Ba2", "mean": 2.74, "tensor": [[2.75, 0, 0], [0, 2.75, 0], [0, 0, 2.73]]}, {"site": "Ba3", "mean": 2.74, "tensor": [[2.73, 0, 0], [0, 2.73, 0], [0, 0, 2.77]]}, {"site": "Sr", "mean": 2.6, "tensor": [[2.59, 0, 0], [0, 2.59, 0], [0, 0, 2.61]]}, {"site": "Ca", "mean": 3.27, "tensor": [[3.29, 0, 0], [0, 3.25, 0], [0, 0, 3.27]]}, {"site": "Mo", "mean": 7.14, "tensor": [[7.19, 0, 0], [0, 7.09, 0], [0, 0, 7.14]]}, {"site": "O1", "mean": -2.62, "tensor": [[-1.87, 0, 0], [0, -1.69, 0], [0, 0, -4.31]]}, {"site": "O2", "mean": -2.65, "tensor": [[-1.9, 0, 0], [0, -1.86, 0], [0, 0, -4.2]]}, {"site": "O3", "mean": -2.64, "tensor": [[-3.05, 1.24, 0.03], [1.18, -3.04, 0.03], [0.02, 0.04, -1.83]]}], "infrared_active_frequencies_cm-1": [-120, -34, 49, 72, 78, 82, 98, 100, 101, 130, 147, 161, 188, 247, 249, 251, 340, 341, 368, 375, 402, 403, 580, 587, 589, 709, 811], "permittivity_that_each_adds": null, "other_optical_frequencies_cm-1": [-117, -93, 142, 159, 204, 259, 427, 437, 563, 566, 572, 609, 823], "highest_polar_longitudinal_frequency_cm-1": 812}, "ground_state": {"method": "r²SCAN", "program": "dft", "energy_above_hull_meV_per_atom": 18, "magnetic_order": "none"}, "notes_on_the_results": {"notes": ["The static permittivity is too unsure to count as a result. A vibration at Γ is imaginary, at 120i cm⁻¹, so in r²SCAN the crystal would distort, unless zero-point motion or heat holds it. The ions' response holds only at a minimum. Moving the atoms along the vibration at 120i cm⁻¹ would lower the space group to Pm or C2, or further, depending on how its components are combined. From the electrons and the real vibrations alone, the static permittivity would be 33.8 in the plane of a and b and 70.2 along c, with a mean of 45.9. That leaves out a polar vibration that came out imaginary or at zero, so a real crystal's value may be far higher for a field along that vibration's dipole.", "The lowest optical vibration's kinetic energy is 99% O, and the highest one's 100% O.", "By site, the lowest vibration's kinetic energy is 48% O3, 34% O1 and 17% O2."], "on_the_method": {"known_error": "In our tests against measurements, in r²SCAN, electronic permittivities under 5, in transition metals' compounds, were typically 10% off (4 crystals)."}}, "run_times": {"this_property": ["r²SCAN DFPT Γ-point phonons, permittivity and Born charges with their ground state (20 atoms, 64 k-points, further k-points of its own for the field's response): 74 s on 16 vCPUs (AMD EPYC)."]}}